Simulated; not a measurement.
{"material": "amorphous SiO₂/largely crystalline HfO₂ with an oxide layer of 75% Dy and 25% Ce", "family": "dipole layers between amorphous silica and largely crystalline hafnia", "design": {"dopant": "Ce", "codopant": "Dy", "share": 75}, "added_cations_1e14_per_cm2": {"Ce": 1.81, "Dy": 5.44}, "method": "Learned potentials made this structure. NEP89 quenched the two films, and PET-MAD relaxed them, and then, with every mass set to 25 u, melted the middle of the stack at 5000 K, held it at 3200 K for 4.5 ps, cooled it to 1400 K in 9 ps and then to 100 K, and relaxed it. r²SCAN in our DFT code at 500 eV (PAW, Γ point, dipole correction) then relaxed it for up to 12 steps, towards 0.12 eV/Å. Atoms tagged 0 stayed where the potentials put them, and those tagged 2 moved as one body. The undoped stacks' and crystalline oxides' values were calculated beforehand in our DFT code, with the same PAW files. A threshold shift is the vacuum step of a blank, which is the same stack with a layer of HfO₂, less this stack's. The learned potential is poor for open 4f shells, so it melted Y in place of Dy, and only the DFT relaxation tells the two apart. There Dy is trivalent, with its 4f electrons held in the core, so their levels are left out of the gap.", "check_against_measurements": "This method missed its check: for six elements, differences between mean shifts were 0.32 V off, where 0.25 was allowed and predicting no change gives 0.44. That supports a large change's direction, and not its size. The other quantities are unchecked. No measured shift was compared for Ce. Measured with Dy alone, in other stacks: about −0.25 V from a 1 nm cap, of which an unknown share reached the interface (Van Elshocht et al., Journal of Vacuum Science and Technology B 27, 209, 2009).", "limits": "There is no silicon channel, gate metal or fixed charge, and the layer was put at the interface by hand. The potentials have no explicit long-range electrostatics. PET-MAD's energies favour large dipoles more than r²SCAN's do, so it probably exaggerates differences between layers. The slab's free faces can set its gap. The melt's height is fixed by an assumed volume for each oxide, which the added thickness mostly repeats.", "note": "This is one small glass. Its step scatters from glass to glass by 0.6 to 1.2 V, depending on the layer, so only the mean of many is a prediction. A state's shares are as our DFT code divides it among the atoms, and another division would give other shares.", "caution": "Some of these results are doubtful; see the notes after them.", "zero_of_the_shifts": "The blank only adds HfO₂ to HfO₂, which should shift nothing, yet its vacuum step lies 0.26 ± 0.05 V from that of the stack with no layer, for an unknown cause. So the zero of these shifts is unsure by about that much, and those from the blank were mostly more negative than the measured ones.", "threshold_shift_of_all_cells_V": {"mean": -0.515, "standard_error": 0.065, "cells": 123, "mean_from_the_stack_with_no_layer": -0.246}, "r2SCAN": {"vacuum_step_hafnia_less_silica_eV": -1.381, "slab_gap_eV": 1.147, "highest_filled_state_shares": {"Si": 0.01, "O": 0.95, "Hf": 0.03, "Dy": 0.01, "Ce": 0.0}, "lowest_empty_state_shares": {"Si": 0.0, "O": 0.05, "Hf": 0.0, "Dy": 0.0, "Ce": 0.95}, "threshold_shift_V": -0.46, "largest_force_left_eV_per_angstrom": 0.075, "dopants": {"Ce": {"effective_coordination_number": 6.35, "oxygen_bond_angstrom": 2.337, "share_of_its_oxygens_on_Si": 0.57, "share_of_its_oxygens_on_Hf": 0.36}, "Dy": {"effective_coordination_number": 5.75, "oxygen_bond_angstrom": 2.262, "share_of_its_oxygens_on_Si": 0.48, "share_of_its_oxygens_on_Hf": 0.52}}, "Si_O_Si_bridges": 41, "oxygens_on_one_Si": 14, "O_O_bonds": 0}, "structure_from_the_learned_potentials": {"cell_angstrom": [10.5, 10.5, 29.0], "elements": "Si O O O O Si Si O O O Si O Si O O Si Si O Si Si O O O O O O O Si O O Si O O O O O O O Si O Si Si O O Si O Si O O O O Si O O O O Si O O O Si O O Si O O Si O O Si Si Si O O O O Hf O O Hf Hf O O O O O Hf O O O O O Hf O O O Hf O O O O O O Hf O O Hf Hf Hf O O O O O Hf O O Hf Hf Hf O O Hf O O Hf O O O O Hf Hf O O Hf O Hf O Hf Hf O Hf Hf O O O O Dy O O Ce O Dy Dy O O O O O Dy Dy Dy O O Ce", "tags": "111110100100100011010101010011010011110010011010100100100001111001011011112111211211121112121122212211112122121221111112222221212122112222122222111111111111111111111", "positions_angstrom": [[8.075, 9.536, 15.819], [4.48, 2.018, 13.766], [3.2, 0.363, 11.83], [9.627, 9.714, 12.002], [8.834, 8.964, 17.182], [1.683, 9.349, 5.751], [9.096, 7.059, 9.355], [3.358, 4.165, 8.346], [4.925, 0.256, 5.508], [4.758, 3.874, 11.832], [9.61, 0.079, 5.935], [5.833, 0.377, 7.975], [6.195, 4.191, 11.095], [0.012, 7.313, 8.627], [5.95, 8.423, 5.179], [5.747, 9.278, 8.245], [7.885, 1.945, 9.826], [9.484, 6.24, 10.72], [7.364, 8.308, 6.023], [7.239, 4.548, 13.815], [2.105, 6.207, 7.594], [0.257, 8.5, 14.538], [8.967, 1.576, 5.757], [8.374, 3.867, 14.729], [4.511, 8.769, 7.299], [5.552, 8.448, 9.649], [7.072, 8.589, 7.606], [4.584, 9.181, 5.705], [7.667, 0.388, 10.34], [3.427, 1.867, 9.702], [1.116, 0.447, 8.056], [6.113, 5.671, 10.389], [8.209, 4.13, 6.447], [3.106, 8.949, 5.027], [10.171, 2.176, 13.285], [0.13, 4.154, 11.872], [7.335, 4.064, 12.253], [8.739, 0.21, 14.897], [8.014, 2.541, 6.679], [8.266, 6.064, 8.347], [4.38, 3.646, 13.415], [0.682, 6.831, 7.222], [0.907, 7.991, 6.144], [1.239, 1.929, 11.243], [5.07, 7.006, 10.399], [1.533, 2.036, 8.041], [8.275, 9.532, 11.066], [8.243, 2.182, 8.251], [1.511, 5.384, 10.08], [2.145, 10.183, 7.062], [6.48, 2.259, 6.271], [2.374, 0.997, 10.592], [10.131, 0.107, 7.492], [10.202, 5.732, 6.566], [5.67, 4.228, 14.282], [7.892, 6.78, 5.854], [8.597, 5.654, 6.798], [3.987, 2.076, 7.081], [8.492, 9.428, 5.615], [8.548, 8.49, 9.82], [0.41, 5.631, 11.257], [3.813, 6.46, 9.52], [9.207, 2.376, 10.649], [5.31, 1.259, 6.712], [0.48, 10.253, 5.057], [6.627, 2.954, 10.1], [3.064, 2.584, 8.279], [1.528, 10.494, 9.584], [4.733, 7.321, 11.915], [2.675, 5.5, 8.914], [3.639, 0.601, 13.411], [10.35, 2.563, 11.743], [7.38, 8.099, 19.733], [9.166, 3.252, 18.23], [1.94, 9.407, 22.159], [8.75, 5.805, 18.136], [7.111, 9.747, 18.534], [3.444, 7.535, 14.915], [8.938, 9.407, 22.157], [3.694, 9.763, 18.392], [1.881, 6.949, 19.819], [3.69, 9.081, 23.971], [5.467, 0.624, 18.365], [8.844, 0.623, 18.35], [7.548, 8.364, 14.867], [1.936, 1.434, 21.957], [1.723, 7.674, 15.699], [0.209, 5.668, 20.269], [3.692, 5.614, 20.286], [5.439, 4.156, 22.157], [7.137, 0.312, 20.333], [8.94, 4.159, 22.161], [5.391, 6.954, 19.724], [7.453, 6.156, 13.713], [3.689, 1.388, 23.912], [0.188, 6.64, 23.922], [3.691, 0.02, 22.441], [0.172, 2.859, 20.368], [7.19, 6.639, 23.917], [1.94, 4.159, 22.156], [6.849, 10.357, 16.498], [4.003, 3.098, 16.896], [3.811, 2.918, 19.87], [5.432, 1.71, 19.99], [0.192, 3.829, 23.971], [3.507, 8.114, 19.783], [5.439, 7.935, 23.547], [0.188, 0.022, 22.442], [7.32, 4.35, 18.427], [7.188, 3.829, 23.972], [1.909, 0.552, 18.457], [0.188, 9.083, 23.97], [8.937, 1.435, 21.96], [1.793, 3.241, 18.323], [3.589, 4.337, 18.42], [0.086, 8.101, 19.39], [2.906, 4.112, 13.819], [9.03, 1.883, 19.915], [8.973, 6.839, 19.846], [8.938, 7.935, 23.548], [8.94, 6.686, 21.963], [3.691, 6.639, 23.919], [5.439, 2.684, 23.547], [5.437, 1.434, 21.961], [0.189, 1.389, 23.914], [1.839, 1.911, 19.94], [7.187, 9.08, 23.972], [5.407, 8.52, 18.286], [5.437, 6.682, 21.964], [0.599, 6.386, 12.674], [8.939, 2.684, 23.546], [1.938, 7.936, 23.551], [1.846, 8.686, 17.477], [7.206, 5.576, 20.284], [0.19, 5.274, 22.448], [5.44, 9.406, 22.155], [3.69, 5.273, 22.446], [7.19, 1.388, 23.918], [0.135, 9.901, 18.214], [7.19, 5.271, 22.445], [1.938, 6.686, 21.966], [1.939, 2.684, 23.543], [7.19, 0.022, 22.444], [3.689, 3.83, 23.971], [7.384, 8.666, 12.127], [7.107, 2.903, 19.843], [6.93, 2.955, 16.962], [5.367, 1.522, 16.125], [0.382, 3.246, 15.97], [3.713, 0.208, 16.601], [9.008, 7.621, 13.284], [2.254, 0.765, 14.257], [0.805, 4.436, 14.129], [2.109, 1.731, 16.488], [2.205, 5.864, 18.161], [4.719, 10.036, 13.872], [0.774, 5.926, 15.765], [0.122, 0.31, 20.206], [3.75, 0.316, 20.288], [0.192, 0.096, 13.847], [5.329, 7.998, 13.814], [0.278, 4.766, 17.683], [0.249, 0.542, 16.443], [5.462, 5.4, 18.326], [8.956, 2.167, 16.207]]}, "structure_after_r2SCAN": {"cell_angstrom": [10.5, 10.5, 29.0], "elements": "Si O O O O Si Si O O O Si O Si O O Si Si O Si Si O O O O O O O Si O O Si O O O O O O O Si O Si Si O O Si O Si O O O O Si O O O O Si O O O Si O O Si O O Si O O Si Si Si O O O O Hf O O Hf Hf O O O O O Hf O O O O O Hf O O O Hf O O O O O O Hf O O Hf Hf Hf O O O O O Hf O O Hf Hf Hf O O Hf O O Hf O O O O Hf Hf O O Hf O Hf O Hf Hf O Hf Hf O O O O Dy O O Ce O Dy Dy O O O O O Dy Dy Dy O O Ce", "tags": "111110100100100011010101010011010011110010011010100100100001111001011011112111211211121112121122212211112122121221111112222221212122112222122222111111111111111111111", "positions_angstrom": [[8.18, 9.818, 15.593], [4.634, 2.076, 13.476], [3.25, 0.289, 11.717], [9.704, 9.677, 11.934], [8.919, 9.365, 17.008], [1.683, 9.349, 5.751], [9.079, 7.074, 9.332], [3.358, 4.165, 8.346], [4.925, 0.256, 5.508], [4.776, 4.032, 11.662], [9.61, 0.079, 5.935], [5.833, 0.377, 7.975], [6.223, 4.298, 10.93], [0.012, 7.313, 8.627], [5.95, 8.423, 5.179], [5.747, 9.278, 8.245], [7.894, 1.968, 9.819], [9.438, 6.221, 10.675], [7.364, 8.308, 6.023], [7.274, 4.778, 13.615], [2.105, 6.207, 7.594], [0.406, 8.63, 14.494], [8.967, 1.576, 5.757], [8.55, 4.227, 14.426], [4.511, 8.769, 7.299], [5.538, 8.488, 9.654], [7.072, 8.589, 7.606], [4.584, 9.181, 5.705], [7.698, 0.418, 10.348], [3.384, 1.906, 9.725], [1.116, 0.447, 8.056], [6.133, 5.744, 10.185], [8.209, 4.13, 6.447], [3.106, 8.949, 5.027], [10.161, 2.285, 13.304], [0.189, 4.186, 11.796], [7.381, 4.289, 12.066], [8.888, 0.333, 14.572], [8.014, 2.541, 6.679], [8.266, 6.064, 8.347], [4.452, 3.708, 13.222], [0.682, 6.831, 7.222], [0.907, 7.991, 6.144], [1.19, 1.812, 11.333], [5.066, 7.034, 10.348], [1.533, 2.036, 8.041], [8.309, 9.554, 11.049], [8.243, 2.182, 8.251], [1.484, 5.37, 10.02], [2.145, 10.183, 7.062], [6.48, 2.259, 6.271], [2.353, 0.976, 10.573], [10.131, 0.107, 7.492], [10.202, 5.732, 6.566], [5.764, 4.24, 14.101], [7.892, 6.78, 5.854], [8.597, 5.654, 6.798], [3.987, 2.076, 7.081], [8.492, 9.428, 5.615], [8.526, 8.497, 9.812], [0.385, 5.668, 11.162], [3.77, 6.494, 9.532], [9.206, 2.429, 10.648], [5.31, 1.259, 6.712], [0.48, 10.253, 5.057], [6.627, 2.975, 10.05], [3.064, 2.584, 8.279], [1.511, 10.481, 9.573], [4.791, 7.277, 11.887], [2.675, 5.5, 8.914], [3.779, 0.642, 13.245], [10.341, 2.608, 11.749], [7.468, 8.638, 19.422], [9.202, 3.718, 17.803], [2.051, 9.994, 21.721], [8.845, 6.297, 17.727], [7.222, 10.253, 18.216], [3.574, 7.598, 14.89], [9.049, 9.994, 21.719], [3.83, 10.27, 18.078], [2.011, 7.571, 19.32], [3.801, 9.668, 23.533], [5.604, 1.126, 17.995], [8.986, 1.138, 17.931], [7.667, 8.498, 14.846], [2.047, 2.022, 21.519], [1.904, 7.779, 15.73], [0.353, 6.225, 19.767], [3.77, 6.161, 19.799], [5.55, 4.743, 21.719], [7.285, 0.903, 19.92], [9.051, 4.746, 21.722], [5.517, 7.462, 19.325], [7.309, 6.388, 13.61], [3.8, 1.976, 23.473], [0.299, 7.228, 23.484], [3.802, 0.607, 22.003], [0.292, 3.436, 19.833], [7.3, 7.226, 23.479], [2.051, 4.746, 21.718], [6.996, 10.775, 16.158], [4.181, 3.504, 16.57], [3.952, 3.506, 19.461], [5.547, 2.295, 19.563], [0.303, 4.416, 23.532], [3.681, 8.661, 19.504], [5.55, 8.522, 23.109], [0.299, 0.609, 22.004], [7.414, 4.854, 17.96], [7.299, 4.417, 23.534], [2.026, 1.079, 18.067], [0.299, 9.67, 23.532], [9.048, 2.023, 21.522], [1.988, 3.769, 17.895], [3.729, 4.878, 17.959], [0.149, 8.678, 19.097], [2.988, 4.101, 13.732], [9.128, 2.431, 19.48], [9.062, 7.376, 19.41], [9.049, 8.523, 23.11], [9.051, 7.274, 21.525], [3.802, 7.226, 23.481], [5.55, 3.271, 23.109], [5.548, 2.022, 21.523], [0.3, 1.976, 23.476], [1.989, 2.478, 19.509], [7.298, 9.668, 23.534], [5.531, 9.018, 17.923], [5.548, 7.27, 21.526], [0.621, 6.48, 12.536], [9.05, 3.271, 23.108], [2.049, 8.524, 23.113], [2.022, 9.07, 17.4], [7.299, 6.119, 19.849], [0.3, 5.861, 22.01], [5.551, 9.993, 21.717], [3.801, 5.86, 22.008], [7.301, 1.975, 23.48], [0.255, 10.402, 17.908], [7.301, 5.858, 22.007], [2.049, 7.274, 21.528], [2.05, 3.271, 23.105], [7.301, 0.609, 22.006], [3.8, 4.417, 23.533], [7.424, 8.752, 12.153], [7.2, 3.473, 19.431], [7.063, 3.372, 16.564], [5.524, 1.949, 15.784], [0.449, 3.514, 15.756], [3.861, 0.615, 16.271], [9.128, 7.761, 13.321], [2.41, 0.94, 14.061], [0.9, 4.646, 13.957], [2.266, 2.126, 16.09], [2.327, 6.461, 17.604], [4.842, 10.07, 13.698], [0.762, 6.15, 15.507], [0.233, 0.884, 19.807], [3.853, 0.911, 19.877], [0.396, 0.192, 13.697], [5.485, 8.04, 13.715], [0.336, 5.136, 17.478], [0.424, 0.821, 16.039], [5.584, 5.917, 17.868], [9.077, 2.463, 15.811]]}, "notes_on_the_results": {"known_limit": "Where our DFT code holds a lanthanide's 4f shell in the core, it uses pslibrary's PAW files with an added f projector. That projector was set by agreement with VASP, so a repeat in VASP isn't wholly independent. "}, "run_times": ["melt and quench of 2 cells with the learned potential PET-MAD, 64 runs (165 atoms): 2,135 to 6,013 s each on 4 vCPUs (AMD EPYC, Intel Xeon).", "r²SCAN relaxation in our DFT code, 128 runs (165 atoms): 300 to 4,334 s each on 16 vCPUs (AMD EPYC, Intel Xeon).", "HSE06 single point in our DFT code, 4 runs (165 atoms): 596 to 1,143 s each on 16 vCPUs (AMD EPYC, Intel Xeon)."]}